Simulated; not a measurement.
{"formula": "C18H14Cl2PdSe2", "space_group": "P-1", "property": "orbital make-up of the electronic states", "method": {"name": "r²SCAN+rVV10, with Löwdin's projections of the states", "program": "our DFT code", "known_error": "In our tests on 61 crystals, our DFT code and VASP agreed within 0.05 eV on a centre and 1 point on a share nine times in ten, but another choice of orbitals often changes a share by 10 to 60% of itself, and typically moves a centre by 0.1 eV, or by 0.3 for an early metal's d and 0.7 for a metal's p."}, "notes": ["Our DFT code projects the states on free atoms' orbitals, made orthogonal by Löwdin's method, and our own script averages over energy, so counts and shares are approximate.", "A shell's centre is the mean energy of the middle 80% of its filled states, over all its element's atoms, and its marks are the means around their 10% and 90% points. Its count includes its share of the bonds, so a formally empty shell has one too.", "Energies are from the valence-band top, and states are counted down to −12 eV, or −17 for C 2p, Se 4p and Cl 3p. A shell may have gaps between its marks, so its centre is a mean and needn't be a level. Weight in a distant band can pull a mark far out, and the centre too.", "The shares of the highest filled and the lowest empty state are means over any states that are degenerate with them. Those within 0.3 eV can differ, since a flatter band nearby can outweigh that state.", "The rest of the states lies in shells that aren't named, such as most elements' outer s, or in no orbital, as between the atoms. Most metals' empty p shells aren't projected on, so their neighbours' counts and shares take in part of that weight.", "These states are calculated without spin–orbit coupling, which would split Se 4p.", "The remaining notes are on the crystal's structure and ground state.", "In a crystal of molecules, the gap in r²SCAN+rVV10 was typically 35 to 45% narrower than by G₀W₀ in our tests."], "values": {"filled_shells": {"Pd 4d": {"electrons_per_atom": 8.9, "centre_eV": -1.95, "lower_mark_eV": -4.3, "upper_mark_eV": -0.3}, "C 2p": {"electrons_per_atom": 3.1, "centre_eV": null, "lower_mark_eV": null, "upper_mark_eV": -1.2}, "H 1s": {"electrons_per_atom": 0.7, "centre_eV": -5.86, "lower_mark_eV": -9.9, "upper_mark_eV": -3.2}, "Se 4p": {"electrons_per_atom": 3.7, "centre_eV": null, "lower_mark_eV": null, "upper_mark_eV": -1.2}, "Cl 3p": {"electrons_per_atom": 5.6, "centre_eV": -1.72, "lower_mark_eV": -3.7, "upper_mark_eV": -0.5}}, "shares_within_0.3_eV_of_the_valence_band_top_percent": {"Pd 4d": 64, "Se 4p": 11, "Cl 3p": 9, "C 2p": 9, "the rest": 8}, "shares_within_0.3_eV_of_the_conduction_band_bottom_percent": {"Pd 4d": 35, "Se 4p": 29, "Cl 3p": 21, "C 2p": 8, "the rest": 7}, "shares_of_the_highest_filled_state_percent": {"Pd 4d": 65, "Se 4p": 11, "Cl 3p": 9, "C 2p": 8, "the rest": 8}, "shares_of_the_lowest_empty_state_percent": {"Pd 4d": 35, "Se 4p": 27, "Cl 3p": 21, "C 2p": 9, "H 1s": 1, "the rest": 7}}, "structure": {"cell": {"a": 8.591, "b": 10.301, "c": 11.001, "alpha": 63.58, "beta": 78.33, "gamma": 74.63}, "sites": [["Pd", "2i", 0.144, 0.3622, 0.005], ["C", "2i", 0.0348, 0.2859, 0.4642], ["C", "2i", 0.0963, 0.3326, 0.5423], ["C", "2i", 0.1074, 0.3093, 0.3332], ["C", "2i", 0.1506, 0.9564, 0.2212], ["C", "2i", 0.1679, 0.0459, 0.2803], ["C", "2i", 0.2292, 0.4012, 0.49], ["C", "2i", 0.2382, 0.3795, 0.2802], ["C", "2i", 0.2526, 0.8183, 0.2529], ["C", "2i", 0.2712, 0.0188, 0.808], ["C", "2i", 0.2837, -0.0013, 0.371], ["C", "2i", 0.2917, 0.9388, 0.7303], ["C", "2i", 0.3003, 0.426, 0.3581], ["C", "2i", 0.3699, 0.7704, 0.3424], ["C", "2i", 0.3627, 0.9658, 0.9169], ["C", "2i", 0.385, 0.8605, 0.4013], ["C", "2i", 0.4058, 0.8073, 0.7591], ["C", "2i", 0.4782, 0.8354, 0.9466], ["C", "2i", 0.4992, 0.2409, 0.1348], ["H", "2i", 0.0699, 0.7661, 0.4961], ["H", "2i", 0.0382, 0.319, 0.6433], ["H", "2i", 0.0622, 0.9951, 0.1484], ["H", "2i", 0.1831, 0.1213, 0.7863], ["H", "2i", 0.2179, 0.9782, 0.6469], ["H", "2i", 0.2403, 0.7497, 0.2053], ["H", "2i", 0.274, 0.4384, 0.5519], ["H", "2i", 0.2988, 0.0693, 0.4151], ["H", "2i", 0.3438, 0.0262, 0.9796], ["H", "2i", 0.4025, 0.4815, 0.3153], ["H", "2i", 0.4184, 0.7436, 0.7004], ["H", "2i", 0.4522, 0.6645, 0.3637], ["H", "2i", 0.4787, 0.8252, 0.4685], ["H", "2i", 0.4506, 0.2066, 0.968], ["Se", "2i", 0.0228, 0.2391, 0.2292], ["Se", "2i", 0.3327, 0.4213, 0.095], ["Cl", "2i", 0.0319, 0.7158, 0.0739], ["Cl", "2i", 0.2819, 0.4703, 0.7866]], "relaxed_in": "r²SCAN+rVV10", "starting_structure": "a measured one from the Crystallography Open Database"}, "ground_state": {"method": "r²SCAN+rVV10", "program": "our DFT code", "energy_above_hull_meV_per_atom": 177, "magnetic_order": "none"}, "notes_on_the_results": {"notes": ["Part of C 2p lies far down, among the s bands, which pull its lower mark down to −11.5 eV, and can pull its centre too, which comes out at −5.22 eV, so neither is given as a value.", "Part of Se 4p lies far down, among the s bands, which pull its lower mark down to −7.7 eV, and can pull its centre too, which comes out at −3.87 eV, so neither is given as a value."]}, "run_times": {"this_property": ["Our DFT code, r²SCAN+rVV10 single point with density of states (74 atoms, 3×3×3 k-mesh, 252-point k-mesh for the density of states): 6.3 min on 16 vCPUs (Intel Xeon)."]}}